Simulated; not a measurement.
{"title": "On SnF₄(001), one Sn atom takes 1 N₂H₄", "sort": "ligand addition", "process": "A model of a step in thermal atomic layer etching. Materials and reagents are varied systematically, so this pair needn't be a known or workable etch.", "surface": "SnF₄(001). The reacting atom is one of the top Sn atoms, chosen for its low coordination. It starts with 6 F as neighbours, of which 2 F are terminal.", "notation": "Each energy is that of its equation's right side less the left, so it's negative where energy is released. What isn't in square brackets is a gas.", "series": [{"series": "On fluorides and fluorinated surfaces, a metal atom takes 1 N₂H₄", "what_changes": "the surface", "here": "SnF₄(001)"}, {"series": "On SnF₄(001), one Sn atom takes 1 of a neutral base", "what_changes": "the ligand", "here": "N₂H₄"}, {"series": "On SnF₄(001), one Sn atom takes one N₂H₄ after another", "what_changes": "their number", "here": 1}], "method": {"slab": "The slab was cut from the crystal, at r²SCAN+rVV10's lattice, as a stoichiometric and nonpolar one whose ending the learned potential PET-MAD chose. Both its sides were relaxed in r²SCAN+rVV10 before its lowest atoms were held. For this record DFT relaxed all but the 40 held atoms of the slab's 150 (Sn₃₀F₁₂₀), in a periodic cell of 12.84 by 12.84 Å at 90° (1.65 nm²) that is 30 Å high.", "dft": "Plane-wave PAW DFT in our DFT code, with a cutoff of 570 eV (around which the plane waves fade out), the Γ point alone, Gaussian smearing of 0.02 eV and a dipole correction. Each gas is one molecule in a box, at the same cutoff. Structures were converged on r²SCAN+rVV10's own forces, to 0.03 eV/Å unless a doubt says otherwise, by our optimiser, in which a learned potential only chooses the next point. Each energy is then a single point with a search for lower electronic states, magnetic ones included. The values in HSE06-D3(BJ), rev-vdW-DF2, RPBE and ωB97M-V are such single points on r²SCAN+rVV10's structures, and not those methods' own minima or saddles. RPBE has no dispersion term, so can put a state that dispersion binds, as it does a large adsorbed molecule, far too high.", "search": "Each changed surface was searched with the potential PET-MAD-S 1.6, learned from r²SCAN without spin, with D3(BJ) added, in 144 to 480 relaxations from random starts, short hot dynamics, ligands placed anew and hops of anions. Only forms in which every ligand is whole and bonded to the reacting atom, and no other metal atom has moved by over 1.6 Å, were counted. Those counts include a deeper search, from new starts and with more moves of anions, for the surface without its Sn atom and 4 F. The vacancy was also searched without the limit on moves, which gained 0.1 eV at most. Molecules' shapes and spins were searched with the learned potential OrbMol-v2. DFT relaxed the lowest one or few of each, and its own lowest is given. A lower form may exist.", "crystal": "The bulk crystal is SnF₄ in the space group I4/mmm, relaxed in r²SCAN+rVV10, with a 6×6×7 mesh of k-points."}, "known_errors": ["This sort of step hasn't been checked against measurements on surfaces.", "A search with twice the effort and another seed led DFT to a form of one of the changed surfaces over 0.1 eV lower in 11 of 46 repeated cases (by up to 1.33 eV). Those repeats were made without any deeper search. On halides, slabs with 1.5 to 2.1 times the atoms changed 12 cases' energies by 0.076 eV on average (2.1% of their mean size), and by at most 0.22. VASP, on the same structures and where it found the same total moments, changed 26 cases' energies by 0.035 eV on average (1.3% of their mean size), and by at most 0.18. A finer k-mesh changed 24 cases' energies by 0.007 eV on average (0.2% of their mean size), and by at most 0.08.", "With two or more ligands on the atom, one search alone can miss a far lower form. ", "Molecules and crystals passed our check of the changes between like cases, against measured or tabulated enthalpies, which include the vibrations that these energies lack. r²SCAN+rVV10's mean errors, with their shares of the enthalpies' mean size, were 0.17 eV (5%) for 19 sublimations of halides, 0.10 eV (9%) for 13 gaseous dimers and adducts, 0.31 eV (33%) for 9 gas reactions that each exchange two to four F for Cl (half of it from InF₃ alone) and 0.33 eV (35%) for 4 reactions that form gaseous acetylacetonates. In the first two groups its values mostly lie above the enthalpies. On r²SCAN+rVV10's structures the four shares were 4, 8, 50 and 52% in HSE06-D3(BJ); 11, 10, 39 and 46% in rev-vdW-DF2; 43, 42, 41 and 53% in RPBE; 4, 5, 35 and 24% in ωB97M-V.", "Energies are electronic ones, extrapolated to no smearing, with no zero-point, thermal or entropy terms and no spin–orbit coupling. They hold for this slab and coverage, and the slab's size wasn't varied for this case.", "These are differences between minima. No barrier was calculated, nor any decomposition of the ligands, and each gas is the one written molecule, though some would condense or form larger ones."], "values": [{"quantity": "energy to take up the last ligand", "definition": "[the starting surface] + N₂H₄ → [the surface with 1 N₂H₄ on its Sn atom]", "eV": {"r²SCAN+rVV10": -1.76, "HSE06-D3(BJ)": -1.5, "rev-vdW-DF2": -1.9, "RPBE": -1.44, "ωB97M-V": -1.62}, "agreement": "The 4 methods with dispersion agree on the sign, and span 0.40 eV, or 23% of r²SCAN+rVV10's value. RPBE, without dispersion, has the same sign as r²SCAN+rVV10."}, {"quantity": "energy for the atom to leave with its ligands", "definition": "[the surface with 1 N₂H₄ on its Sn atom] → [the surface without its Sn atom and 4 F] + SnF₄(N₂H₄)", "eV": {"r²SCAN+rVV10": 4.85, "HSE06-D3(BJ)": 4.24, "rev-vdW-DF2": 3.89, "RPBE": 1.97, "ωB97M-V": 4.58}, "agreement": "The 4 methods with dispersion agree on the sign, and span 0.96 eV, or 20% of r²SCAN+rVV10's value. RPBE, without dispersion, has the same sign as r²SCAN+rVV10."}, {"quantity": "energy for the atom to leave as its plain halide", "definition": "[the starting surface] → [the surface without its Sn atom and 4 F] + SnF₄", "eV": {"r²SCAN+rVV10": 4.56, "HSE06-D3(BJ)": 4.04, "rev-vdW-DF2": 3.28, "RPBE": 1.47, "ωB97M-V": 4.3}, "agreement": "The 4 methods with dispersion agree on the sign, and span 1.28 eV, or 28% of r²SCAN+rVV10's value. RPBE, without dispersion, has the same sign as r²SCAN+rVV10."}, {"quantity": "energy of the whole removal from this site", "definition": "[the starting surface] + N₂H₄ → [the surface without its Sn atom and 4 F] + SnF₄(N₂H₄)", "eV": {"r²SCAN+rVV10": 3.09, "HSE06-D3(BJ)": 2.74, "rev-vdW-DF2": 1.99, "RPBE": 0.53, "ωB97M-V": 2.96}, "agreement": "The 4 methods with dispersion agree on the sign, and span 1.10 eV, or 36% of r²SCAN+rVV10's value. RPBE, without dispersion, has the same sign as r²SCAN+rVV10."}, {"quantity": "energy of the whole removal from the bulk crystal", "definition": "[one Sn atom's share of the bulk crystal] + N₂H₄ → SnF₄(N₂H₄)", "eV": {"r²SCAN+rVV10": 0.65, "HSE06-D3(BJ)": 0.44, "rev-vdW-DF2": 0.18, "RPBE": -0.65, "ωB97M-V": 0.62}, "agreement": "The 4 methods with dispersion agree on the sign, and span 0.47 eV, or 72% of r²SCAN+rVV10's value. RPBE, without dispersion, has the opposite sign to r²SCAN+rVV10."}], "states": {"about": "All of these are r²SCAN+rVV10's, unless a key names another method. An atom's number is its place in the cell, and a bonded neighbour is any atom within about 1.3 times the sum of the covalent radii. A slab's gap and edges are those of the whole thin slab at its k-points, surface states and underside included, so they aren't the material's own. Where a molecule has no bound empty level, its LUMO is a state of its box. The dipole is the whole cell's, and is positive where its positive end is on top. Numbers differ from state to state. Positions are those of the reacting atom, its ligands and their bonded neighbours, or of the atoms around a vacancy, with the vacuum along +z.", "each": [{"state": "the starting surface", "formula": "Sn₃₀F₁₂₀", "bonded_neighbours_Å": {"Sn13": "F79 1.87, F80 1.89, F78 2.03, F83 2.03, F117 2.03, F92 2.03"}, "bonds_that_tie_it_to_the_surface_Å": {"Sn13": [2.03, 2.03, 2.03, 2.03]}, "bader_charges_e": {"Sn13": 2.87}, "gap_eV": {"r²SCAN+rVV10": 4.47, "HSE06-D3(BJ)": 5.94}, "band_edges_from_the_vacuum_eV": {"r²SCAN+rVV10": {"highest_filled": -11.32, "lowest_empty": -6.85}, "HSE06-D3(BJ)": {"highest_filled": -12.55, "lowest_empty": -6.61}}, "dipole_e_Å": 0.0, "positions_Å": "Sn13 6.42 0.00 15.54; F78 7.06 1.93 15.56; F79 6.42 0.00 17.41; F80 6.42 0.00 13.65; F83 8.35 -0.64 15.56; F92 5.78 -1.93 15.56; F117 4.49 0.64 15.56"}, {"state": "the surface with 1 N₂H₄ on its Sn atom", "formula": "Sn₃₀N₂H₄F₁₂₀", "other_starts_relaxed_by_dft_lie_higher_by_eV": [0.07], "bonded_neighbours_Å": {"Sn13": "F80 1.88, F79 2.09, F78 2.09, F117 2.10, F83 2.10, F92 2.17, N151 2.17"}, "bonds_that_tie_it_to_the_surface_Å": {"Sn13": [2.09, 2.09, 2.1, 2.1, 2.17]}, "ligands'_bonds_to_metal_atoms_Å": ["N₂H₄: N151–Sn13 2.17"], "rise_from_its_starting_place_Å": 0.03, "bader_charges_e": {"Sn13": 2.73, "N151": -0.8, "sum over the ligands": 0.34}, "gap_eV": {"r²SCAN+rVV10": 2.5, "HSE06-D3(BJ)": 3.52}, "band_edges_from_the_vacuum_eV": {"r²SCAN+rVV10": {"highest_filled": -8.5, "lowest_empty": -6.0}, "HSE06-D3(BJ)": {"highest_filled": -9.29, "lowest_empty": -5.77}}, "dipole_e_Å": 0.78, "positions_Å": "Sn13 6.51 0.29 15.57; F78 8.15 1.53 15.93; F79 5.97 2.29 15.85; F80 6.49 0.22 13.68; F83 8.22 -0.93 15.65; F92 5.82 -1.76 15.58; F117 4.41 0.38 15.63; N151 6.39 0.02 17.71; N152 5.81 1.04 18.54; H153 5.89 -0.85 17.89; H154 7.35 -0.14 18.05; H155 6.32 1.91 18.36; H156 4.85 1.19 18.22"}, {"state": "N₂H₄", "formula": "N₂H₄", "other_starts_relaxed_by_dft_lie_higher_by_eV": [0.12], "bader_charges_e": {"N1": -0.69}}, {"state": "the surface without its Sn atom and 4 F", "formula": "Sn₂₉F₁₁₆", "other_starts_relaxed_by_dft_lie_higher_by_eV": [0.0, 0.07, 0.16], "bonded_neighbours_Å": {"F82": "Sn4 1.90", "F78": "Sn21 1.90", "F77": "Sn10 1.86", "F79": "Sn20 1.90", "Sn21": "F113 1.88, F78 1.90, F114 1.92, F123 2.08, F112 2.10, F143 2.13", "Sn15": "F92 1.86, F93 1.88, F102 2.00, F124 2.01, F91 2.04", "Sn10": "F77 1.86, F70 1.88, F67 2.00, F68 2.01, F69 2.04", "Sn20": "F105 1.89, F79 1.90, F111 2.02, F75 2.03, F99 2.04, F110 2.04"}, "gap_eV": {"r²SCAN+rVV10": 3.42, "HSE06-D3(BJ)": 4.88}, "dipole_e_Å": 0.05, "positions_Å": "Sn10 7.72 16.62 15.20; Sn15 5.11 9.08 15.18; Sn20 5.14 15.41 11.73; Sn21 2.71 14.12 15.61; F77 7.22 15.30 16.40; F78 4.50 13.52 15.63; F79 5.30 15.49 13.62; F82 8.34 12.18 15.63"}, {"state": "SnF₄(N₂H₄)", "formula": "SnN₂H₄F₄", "bonded_neighbours_Å": {"Sn1": "F4 1.90, F3 1.92, F5 1.92, F2 1.92, N6 2.24"}, "bader_charges_e": {"Sn1": 2.68, "F2": -0.73, "F3": -0.72, "F4": -0.7, "F5": -0.73, "N6": -0.77}, "homo_lumo_gap_eV": {"r²SCAN+rVV10": 4.53, "HSE06-D3(BJ)": 5.61}, "positions_Å": "Sn1 7.27 7.96 7.44; F2 6.62 6.53 8.56; F3 6.90 9.78 7.91; F4 6.02 7.79 6.02; F5 8.87 7.52 6.47; N6 8.74 8.15 9.12; N7 9.52 6.96 9.40; H8 9.40 8.90 8.93; H9 8.27 8.41 9.98; H10 8.83 6.23 9.55; H11 9.96 6.72 8.51"}, {"state": "SnF₄", "formula": "SnF₄", "bonded_neighbours_Å": {"Sn1": "F5 1.88, F4 1.88, F2 1.88, F3 1.88"}, "bader_charges_e": {"Sn1": 2.72, "F5": -0.68}}]}, "run_times": ["r²SCAN+rVV10 relaxation in our DFT code, with the learned potential PET-MAD choosing the steps, 12 runs (145 to 156 atoms): 55 to 189 s each on 16 vCPUs (AMD EPYC, Intel Xeon).", "r²SCAN+rVV10 single point in our DFT code, with a search for lower electronic states, 12 runs (145 to 156 atoms): 74 to 205 s each on 16 vCPUs (AMD EPYC, AMD EPYC 9755, Intel Xeon 6975P-C).", "search for low forms with the learned potential PET-MAD and D3(BJ), 5 runs (145 to 156 atoms): 1,786 to 8,498 s each on 16 vCPUs (AMD EPYC, Intel Xeon).", "search for low forms with the learned potential PET-MAD and D3(BJ) (150 atoms): 3,029 s on 32 vCPUs (AMD EPYC).", "rev-vdW-DF2 single point in our DFT code, with a search for lower electronic states, 4 runs (145 to 156 atoms): 54 to 125 s each on 16 vCPUs (AMD EPYC, Intel Xeon).", "RPBE single point in our DFT code, with a search for lower electronic states, 4 runs (145 to 156 atoms): 41 to 148 s each on 16 vCPUs (AMD EPYC, Intel Xeon).", "HSE06-D3(BJ) single point in our DFT code, with a search for lower electronic states, 2 runs (145 to 150 atoms): 19 to 20 s each on one H200.", "ωB97M-V single point in our DFT code, with a search for lower electronic states, 2 runs (145 to 150 atoms): 34 to 40 s each on one H200.", "HSE06-D3(BJ) single point in our DFT code, with a search for lower electronic states (156 atoms): 26 s on one H100.", "ωB97M-V single point in our DFT code, with a search for lower electronic states (156 atoms): 48 s on one H100.", "search for a molecule's low forms with the learned potential OrbMol-v2, 3 runs (5 to 11 atoms): 13 to 20 s each on 8 vCPUs (AMD EPYC, Intel Xeon).", "r²SCAN+rVV10 relaxation of a molecule in our DFT code, with the learned potential OrbMol-v2 choosing the steps, 4 runs (5 to 11 atoms): 15 to 35 s each on 16 vCPUs (AMD EPYC).", "r²SCAN+rVV10 single point of a molecule in our DFT code, with a search for lower electronic states, 4 runs (5 to 11 atoms): 27 to 131 s each on 8 vCPUs (AMD EPYC, Intel Xeon).", "rev-vdW-DF2 single point of a molecule in our DFT code, with a search for lower electronic states, 3 runs (5 to 11 atoms): 20 to 85 s each on 8 vCPUs (AMD EPYC, Intel Xeon).", "RPBE single point of a molecule in our DFT code, with a search for lower electronic states, 3 runs (5 to 11 atoms): 10 to 51 s each on 8 vCPUs (AMD EPYC, Intel Xeon).", "HSE06-D3(BJ) single point of a molecule in our DFT code, with a search for lower electronic states (6 atoms): 21 s on 8 vCPUs (AMD EPYC).", "ωB97M-V single point of a molecule in our DFT code, with a search for lower electronic states (6 atoms): 74 s on 8 vCPUs (AMD EPYC).", "HSE06-D3(BJ) single point of a molecule in our DFT code, with a search for lower electronic states (11 atoms): 10 s on one H100.", "ωB97M-V single point of a molecule in our DFT code, with a search for lower electronic states (11 atoms): 15 s on one H100.", "HSE06-D3(BJ) single point of a molecule in our DFT code, with a search for lower electronic states (5 atoms): 10 s on one H200.", "ωB97M-V single point of a molecule in our DFT code, with a search for lower electronic states (5 atoms): 13 s on one H200.", "HSE06-D3(BJ) single point in our DFT code, with a search for lower electronic states (145 atoms): 587 s on 16 vCPUs (Intel Xeon 6975P-C).", "ωB97M-V single point in our DFT code, with a search for lower electronic states (145 atoms): 1,337 s on 16 vCPUs (AMD EPYC).", "r²SCAN+rVV10 single point of the bulk crystal in our DFT code, with a search for lower electronic states (5 atoms): 7 s on 16 vCPUs (AMD EPYC).", "rev-vdW-DF2 single point of the bulk crystal in our DFT code, with a search for lower electronic states (5 atoms): 5 s on 16 vCPUs (AMD EPYC).", "RPBE single point of the bulk crystal in our DFT code, with a search for lower electronic states (5 atoms): 6 s on 16 vCPUs (AMD EPYC).", "HSE06-D3(BJ) single point of the bulk crystal in our DFT code, with a search for lower electronic states (5 atoms): 16 s on one H200.", "ωB97M-V single point of the bulk crystal in our DFT code, with a search for lower electronic states (5 atoms): 18 s on one H100."]}